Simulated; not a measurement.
{"formula": "Hf6NbBi2", "space_group": "P-62m", "property": "optical response and colour of a metal", "method": {"name": "r²SCAN", "program": "dft", "known_error": "In our tests on 21 metals, its reflectance near 633 nm missed the measured one by 4 percentage points in the median, but by 19 to 28 in copper, TiN and AuAl₂, and in an earlier test by 38 in VN."}, "notes": ["The spectrum is that of independent particles, without local fields or spin–orbit coupling. The free electrons' damping isn't calculated, but taken as 0.1 eV. The transitions between bands are smeared by 0.1 eV, and their lifetimes, which would smooth peaks and dips, are left out.", "A reflectance is a flat surface's at normal incidence, and the colour is that of its mirror reflection in daylight. They and ε are means over polarisations. The film is free-standing and has that mean ε, and the sunlight is AM1.5G. The sphere is far smaller than the wavelength, and a value for a range is a mean over photon energy.", "The lowest plasmon is taken as the first energy at which ε₁ rises through zero with an ε₂ under 2, or under 5 if that zero is sharp. The strongest peak of energy loss can lie far higher. Over 8 eV ε₁ often grazes zero, so the plasmon can be many eV wide, and another zero could have counted. Its energy hasn't been tested against measurement."], "values": {"unscreened_plasma_energy_of_free_electrons_eV": 2.1, "least_unscreened_plasma_energy_over_polarisations_eV": 1.96, "polarisation_of_plasmon_and_onset": "along c", "lowest_plasmon_eV": 17.6, "interband_onset_eV": null, "reflectance_percent": {"450 nm": 51, "550 nm": 52, "633 nm": 57, "650 nm": 56}, "permittivity_at_633_nm": {"ε1": 2.8, "ε2": 26}, "interband_ε2": {"0.5 eV": 62, "0.75 eV": 48, "1 eV": 41, "1.25 eV": 32, "1.5 eV": 23, "2 eV": 25, "3 eV": 16, "5 eV": 12}, "colour_CIELAB": {"L*": 78, "a*": 2, "b*": 2, "C*": 3}, "sunlight_absorbed_by_an_opaque_piece_percent": 44, "daylight_through_a_10_nm_film_percent": 21, "width_of_hyperbolic_range_eV": 0.0, "absorption_of_a_small_sphere_in_water_um2_per_um3": {"400 to 700 nm": 12, "700 to 1350 nm": 4.3}, "mean_interband_ε2_from_800_to_2500_nm": 40}, "structure": {"cell": {"a": 7.899, "c": 3.763}, "sites": [["Hf", "3f", 0.3869, 0, 0], ["Hf", "3g", 0.7523, 0, 0.5], ["Nb", "1a", 0, 0, 0], ["Bi", "2d", "1/3", "2/3", 0.5]], "relaxed_in": "r²SCAN", "starting_structure": "a calculated one from the Alexandria database"}, "ground_state": {"method": "r²SCAN", "program": "dft", "energy_above_hull_meV_per_atom": 47, "magnetic_order": "none"}, "notes_on_the_results": {"notes": ["The free electrons' plasma energy is 2.10 eV (2.0 across c and 2.3 along c). The plasmon is given for light polarised along c, where the crystal conducts best. That polarisation's ε₁ first rises through zero at 0.25 eV, but with an ε₂ of 90 that is too damped to count as a plasmon. The lowest zero that is sharp, or has little loss, is the plasmon at 17.60 eV.", "For light polarised along c, the ε₂ of the transitions between bands is already over 1 at 0.3 eV, the lowest energy that is looked at, so no onset is given. A clear window, in which it stays under 1 just above the plasmon, is looked for only where the plasmon lies under 5 eV.", "At 633 nm, by axis, ε is 5.6 + 27i across c and −2.8 + 23i along c. Depending on the polarisation, it reflects 56% across c and 58% along c, a contrast of 3 points by the unrounded values.", "The absorption of a small sphere of it in water has no strong, clear peak between 0.5 and 5 eV, but rises to 43 μm² per μm³ by 5 eV. The sphere's plasmon needs ε₁ near −3.5 and a small ε₂.", "From 3.58 eV to 4.08 eV, ε₁ is negative for one polarisation and positive for another, and that is the widest of several such stretches. But to count as hyperbolic it has to be larger in size than ε₂ in both, and no such range is 0.05 eV wide. Within that stretch it comes nearest at 3.82 eV, where ε is 3.1 + 15i across c and −3.4 + 16i along c."]}, "run_times": {"this_property": ["r²SCAN single point with independent-particle optics (9 atoms, 432 k-points, 194 bands, k·p interpolation between the k-points): 4.5 min on 4 vCPUs (Intel Xeon)."]}}